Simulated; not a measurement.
{"formula": "Cs3Rb3ZnCoO5", "space_group": "Cm", "property": "relaxed structure and formation energy", "method": {"name": "r²SCAN+U (U = 2.3 eV on Co)", "program": "dft", "known_error": "On oxides and halides with a U in our tests, it missed measured formation enthalpies by 0.03 eV per atom and volumes by 1% on average. Its competing phases and elements may have used any of our builds. Put on one zero, their energies agreed within 0.13 meV per atom in nine of ten, but about one magnetic run in fifty ended in another state."}, "notes": ["A learned potential took the relaxation's first steps, and DFT finished it. No distortion of lower symmetry was looked for, except any that an order of spins or orbitals brings, so the crystal may be unstable against one.", "The hull is built from a list of measured and predicted phases of these elements, in the same method. Most of those were relaxed by a learned potential and then loosely by DFT, which in a few left the potential's cell as it was.", "The energies of the metals with a U, and of O₂, F₂ and Cl₂, each have a shift that is fitted to measured formation enthalpies.", "A label such as Cs1 counts that element's sites, in the structure's order.", "Our list of phases has no other structure of this formula, so none was compared.", "In our tests on oxides, the gap in r²SCAN with a U missed measured ones by 0.5 eV on average, and was about as often too wide as too narrow.", "r²SCAN+U can choose the wrong magnetic order, or give one to a crystal that really has none."], "caution": "Some of these results are doubtful; see the notes after them.", "structure": {"cell": {"a": 7.341, "b": 12.038, "c": 7.034, "beta": 95.87}, "sites": [["Cs", "2a", 0, 0, 0], ["Cs", "4b", 0.1264, 0.2955, 0.7894], ["Rb", "2a", 0.2673, 0, 0.6018], ["Rb", "4b", 0.1426, 0.2661, 0.3012], ["Zn", "2a", 0.8258, 0, 0.4876], ["Co", "2a", 0.4245, 0, 0.1381], ["O", "2a", 0.5743, 0, 0.3833], ["O", "4b", 0.341, 0.134, 0.0413], ["O", "4b", 0.4451, 0.3647, 0.5509]], "relaxed_in": "r²SCAN+U (U = 2.3 eV on Co)", "before_relaxation": {"source": "a calculated one from the Open Quantum Materials Database", "space_group": "Cm", "cell": {"a": 7.304, "b": 12.027, "c": 7.043, "beta": 95.14}, "sites": [["Cs", "2a", 0, 0, 0], ["Cs", "4b", 0.1329, 0.2956, 0.7938], ["Rb", "2a", 0.2752, 0, 0.5956], ["Rb", "4b", 0.1446, 0.2666, 0.3031], ["Zn", "2a", 0.8322, 0, 0.4874], ["Co", "2a", 0.426, 0, 0.1347], ["O", "2a", 0.5806, 0, 0.3744], ["O", "4b", 0.3434, 0.1349, 0.0426], ["O", "4b", 0.4509, 0.3629, 0.5559]]}}, "values": {"formation_energy_eV_per_atom": -1.364, "energy_above_hull_meV_per_atom": 7, "band_gap_eV": 1.83, "gap_is_direct": false, "least_direct_gap_eV": 2.03, "density_g_per_cm3": 4.62, "volume_Å3_per_atom": 23.78, "magnetic_order": "ferromagnetic", "kind_of_order_is_decided_in_this_method": false, "net_moment_μB_per_formula_unit": 3.0, "dimensions_of_bonding": 3, "is_polar": true, "nearest_neighbours_Å": {"Co–O": 1.83, "Zn–O": 1.88, "Cs–O": 2.8, "Rb–O": 2.85}, "neighbours": {"Cs1": "4 O (2 at 2.97 and 2 at 3.54 Å) and 1 Co at 3.17 Å [CsO₄, all to one side, with angles of 55, 66, 82 and 111°]", "Cs2": "4 O at 2.80 to 3.13 Å [CsO₄, with angles of 96 to 148°; 1 more O at 3.76 Å]", "Rb1": "5 O (1 at 2.85, 2 at 2.86 and 2 at 3.48 Å) and 1 Zn at 3.26 Å", "Rb2": "5 O at 2.86 to 2.98 Å [distorted RbO₅ square pyramid]", "Zn": "3 O (2 at 1.88 and 1 at 1.92 Å) [ZnO₃ trigonal plane]", "Co": "3 O (2 at 1.83 and 1 at 1.95 Å) [CoO₃ trigonal plane]", "O1": "1 Zn at 1.92 Å, 1 Co at 1.95 Å (Zn–O–Co 141°) and 3 Rb (1 at 2.85 and 2 at 2.93 Å)", "O2": "1 Co at 1.83 Å, 3 Rb (1 at 2.92, 1 at 2.98 and 1 at 3.48 Å) and 3 Cs (2 at 2.97 and 1 at 3.00 Å)", "O3": "1 Zn at 1.88 Å, 3 Cs (1 at 2.80, 1 at 3.13 and 1 at 3.54 Å) and 3 Rb (2 at 2.86 and 1 at 2.94 Å)"}, "shortest_distances_of_other_pairs_Å": {"Rb–Co": 3.38, "Cs–Rb": 3.47, "Zn–Co": 3.64, "Cs–Zn": 3.65, "Rb–Rb": 3.69, "Cs–Cs": 3.83}, "lowest_mixture_of_other_formulas": [{"formula": "Cs2Rb4Zn2O5", "space_group": "C2/m", "share_of_atoms": 0.5, "formation_energy_eV_per_atom": -1.436, "structure_is_from": "OQMD"}, {"formula": "Cs4CoO3", "space_group": "P-1", "share_of_atoms": 0.205, "formation_energy_eV_per_atom": -1.293, "structure_is_by_analogy": true}, {"formula": "Rb6Co2O5", "space_group": "P4_2/mnm", "share_of_atoms": 0.167, "formation_energy_eV_per_atom": -1.302, "structure_is_by_analogy": true}, {"formula": "Cs2CoO2", "space_group": "P2_1/c", "share_of_atoms": 0.128, "formation_energy_eV_per_atom": -1.33, "structure_is_by_analogy": true}], "energy_above_that_mixture_meV_per_atom": 7}, "notes_on_the_results": {"notes": ["Another state ties with parallel spins, which are shown by convention.", "Through its 3 O, Zn shares a corner with 1 Co. Through its 3 O, Co shares a corner with 1 Zn. That count leaves out Cs and Rb.", "The formation energy is relative to bcc Cs, bcc Rb, hcp Zn, Co's fitted energy and O₂'s fitted energy.", "The magnetic order is undecided, since the lowest states are too close to rank with confidence. The spins lie 7.0 Å or more apart and hardly couple, so they would be paramagnetic at all but the lowest temperatures.", "The gap depends on the order: in r²SCAN+U and on the same k-points, another state, with opposed spins and no net moment, has a gap that is 0.11 eV wider.", "Occupations of the d shells' natural orbitals, out of 1 for each spin, with U = 2.3 eV on Co: Co, majority 1.00 × 2, 0.99 × 2, 0.95 and minority 0.99, 0.87, 0.24, 0.18, 0.10.", "The electrons with a U may settle in several states, and this is the lowest that a search found in this cell.", "The band gap runs from the top of the valence bands at the zone-boundary point k = (0, 1, 0.5) in the minority spin to the bottom of the conduction bands at Γ in the other. The least direct gap within one spin lies at Γ. Here k is in the reciprocal axes of the conventional cell."]}, "run_times": {"relaxation_and_ground_state": ["The learned potential PET-OMat, first guess at the structure, which DFT may not use (13 atoms): 11 s on 4 vCPUs (AMD EPYC).", "r²SCAN+U single point, 11 runs (13 atoms): from 17 s (36 k-points, light settings) to 68 s (32 k-points, spin-polarised) on 4 vCPUs (Intel Xeon), summing to 6.9 min.", "r²SCAN+U single point, 8 runs (spin-polarised): from 13 s (26 atoms, 20 k-points, light settings) to 88 s (26 atoms, 64 k-points) on 16 vCPUs (Intel Xeon), summing to 3.6 min.", "r²SCAN+U search for the lowest filling of the orbitals, 2 runs (13 atoms, 8 k-points, spin-polarised, light settings): 28 to 62 s each on 4 vCPUs (Intel Xeon).", "r²SCAN+U relaxation (13 atoms, 32 k-points, spin-polarised, 6 steps): 25 s on 16 vCPUs (Intel Xeon).", "r²SCAN+U single point with band energies, 3 runs (13 atoms, 128 k-points, spin-polarised): from 14 s (bands at 27 k-points) to 67 s (bands at 76 k-points) on 16 vCPUs, summing to 2.0 min.", "Together these used 2.2 vCPU-hours."]}}